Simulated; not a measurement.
{"formula": "CsBe2GaF8", "space_group": "R-3m", "property": "relaxed structure and formation energy", "method": {"name": "r²SCAN", "program": "dft", "known_error": "On oxides and halides in our tests, it missed measured formation enthalpies by 0.07 eV per atom and volumes by 1% on average. Its competing phases and elements may have used any of our builds. Put on one zero, their energies agreed within 0.13 meV per atom in nine of ten, but about one magnetic run in fifty ended in another state."}, "notes": ["A learned potential took the relaxation's first steps, and DFT finished it. No distortion of lower symmetry was looked for, except any that an order of spins or orbitals brings, so the crystal may be unstable against one.", "The hull is built from a list of measured and predicted phases of these elements, in the same method. Most of those were relaxed by a learned potential and then loosely by DFT, which in a few left the potential's cell as it was.", "A label such as F1 counts that element's sites, in the structure's order.", "The formation energy is relative to bcc Cs, hcp Be, α-Ga and F₂ molecules.", "Our list of phases has no other structure of this formula, so none was compared.", "The gap of a halide in r²SCAN is typically 25 to 35% too narrow, by our tests."], "structure": {"cell": {"a": 5.16, "c": 24.427}, "sites": [["Cs", "3a", 0, 0, 0], ["Be", "6c", 0, 0, 0.2353], ["Ga", "3b", 0, 0, 0.5], ["F", "6c", 0, 0, 0.2959], ["F", "18h", 0.1637, 0.8363, 0.2121]], "relaxed_in": "r²SCAN", "before_relaxation": {"source": "a calculated one from the Alexandria database", "space_group": "R-3m", "cell": {"a": 5.222, "c": 24.796}, "sites": [["Cs", "3a", 0, 0, 0], ["Be", "6c", 0, 0, 0.2352], ["Ga", "3b", 0, 0, 0.5], ["F", "6c", 0, 0, 0.2954], ["F", "18h", 0.1635, 0.8365, 0.2122]]}}, "values": {"formation_energy_eV_per_atom": -3.24, "energy_above_hull_meV_per_atom": 25, "cohesive_energy_eV_per_atom": 4.75, "band_gap_eV": 6.97, "gap_is_direct": false, "least_direct_gap_eV": 7.1, "density_g_per_cm3": 3.3, "volume_Å3_per_atom": 15.65, "magnetic_order": "none", "dimensions_of_bonding": 3, "is_polar": false, "nearest_neighbours_Å": {"Be–F": 1.48, "Ga–F": 1.88, "Cs–F": 3.12}, "neighbours": {"Cs": "6 F at 3.12 Å", "Be": "4 F (1 at 1.48 and 3 at 1.57 Å) [BeF₄ tetrahedron]", "Ga": "6 F at 1.88 Å [GaF₆ octahedron]", "F1": "1 Be at 1.48 Å and 3 Cs at 3.12 Å", "F2": "1 Be at 1.57 Å and 1 Ga at 1.88 Å"}, "shortest_distances_of_other_pairs_Å": {"Be–Ga": 3.42, "Cs–Be": 3.82}, "lowest_mixture_of_other_formulas": [{"formula": "BeF2", "space_group": "P3_121", "share_of_atoms": 0.5, "formation_energy_eV_per_atom": -3.503, "structure_is_from": "the Materials Project"}, {"formula": "CsGaF4", "space_group": "Pmmn", "share_of_atoms": 0.5, "formation_energy_eV_per_atom": -3.028, "structure_is_by_analogy": true}], "energy_above_that_mixture_meV_per_atom": 25}, "notes_on_the_results": {"notes": ["Through its 4 F, Be shares corners with 3 Ga. Through its 6 F, Ga shares corners with 6 Be. That count leaves out Cs.", "No moments survive from a start with parallel spins.", "The band gap is indirect, from the zone-boundary point k = (0, 0, 1.5) to Γ. The least direct gap lies at Γ. Here k is in the reciprocal axes of the conventional cell."]}, "run_times": {"relaxation_and_ground_state": ["The learned potential PET-MAD, first guess at the structure, which DFT may not use (12 atoms): 20 s on 4 vCPUs (Intel Xeon).", "r²SCAN single point, 2 runs (12 atoms): 16 s (49 k-points, spin-polarised) and 30 s (196 k-points) on 4 vCPUs (Intel Xeon).", "r²SCAN relaxation (12 atoms, 49 k-points, 6 steps): 12 s on 4 vCPUs (Intel Xeon).", "r²SCAN single point with band energies, 2 runs (12 atoms, 49 k-points): 7 s (bands at 6 k-points) and 28 s (bands at 35 k-points) on 4 vCPUs (Intel Xeon).", "Together these used 7.5 vCPU-minutes."]}}